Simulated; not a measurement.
{"formula": "CrB4", "space_group": "Pnnm", "property": "orbital make-up of the electronic states", "method": {"name": "r²SCAN, with Löwdin's projections of the states", "program": "our DFT code", "known_error": "In our tests on 61 crystals, our DFT code and VASP agreed within 0.05 eV on a centre and 1 point on a share nine times in ten, but another choice of orbitals often changes a share by 10 to 60% of itself, and typically moves a centre by 0.1 eV, or by 0.3 for an early metal's d and 0.7 for a metal's p."}, "notes": ["Our DFT code projects the states on free atoms' orbitals, made orthogonal by Löwdin's method, and our own script averages over energy, so counts and shares are approximate.", "A shell's centre is the mean energy of the middle 80% of its filled states, over all its element's atoms, and its marks are the means around their 10% and 90% points. Its count includes its share of the bonds, so a formally empty shell has one too.", "Energies are from the Fermi level, and states are counted down to −17 eV. A shell may have gaps between its marks, so its centre is a mean and needn't be a level. Weight in a distant band can pull a mark far out, and the centre too.", "Densities of states are of both spins, and are converged to about 5%, except beside narrow peaks and in dips. Those at the Fermi level are averaged over about 0.1 eV, so beside a steep edge they take in its tail.", "The rest of the states lies in shells that aren't named, such as most elements' outer s, or in no orbital, as between the atoms. Most metals' empty p shells aren't projected on, so their neighbours' counts and shares take in part of that weight."], "values": {"filled_shells": {"Cr 3d": {"electrons_per_atom": 5.2, "centre_eV": -3.02, "lower_mark_eV": -7.7, "upper_mark_eV": -0.7}, "B 2p": {"electrons_per_atom": 2.4, "centre_eV": -5.71, "lower_mark_eV": -11.1, "upper_mark_eV": -2.4}}, "states_at_the_fermi_level_per_eV_per_atom": 0.072, "mean_states_per_eV_per_atom_in_ranges_from_the_fermi_level": {"−1.5 to 0 eV": 0.28, "−0.3 to 0 eV": 0.081, "0 to 0.3 eV": 0.076, "0 to 1.5 eV": 0.22}, "shares_at_the_fermi_level_percent": {"Cr 3d": 71, "B 2p": 27, "the rest": 2}, "states_at_the_fermi_level_per_eV_per_atom_of_its_element": {"Cr 3d": 0.26, "B 2p": 0.024}}, "structure": {"cell": {"a": 4.705, "b": 5.445, "c": 2.846}, "sites": [["Cr", "2a", 0, 0, 0], ["B", "4g", 0.1633, 0.3683, 0], ["B", "4g", 0.2256, 0.6804, 0]], "relaxed_in": "r²SCAN", "starting_structure": "a calculated one from the Materials Project"}, "ground_state": {"method": "r²SCAN", "program": "our DFT code", "energy_above_hull_meV_per_atom": 0, "magnetic_order": "none"}, "notes_on_the_results": {"notes": ["Within 1.5 eV of the Fermi level the density of states, per eV and atom and averaged over about 0.1 eV, is highest (0.40) at −1.20 eV. Within 1.5 eV of the Fermi level it is lowest (0.068) at +0.05 eV."]}, "run_times": {"this_property": ["Our DFT code, r²SCAN single point with density of states (10 atoms, 672 k-points, 3,864-point k-mesh for the density of states): 17 s on 16 vCPUs (AMD EPYC)."]}}